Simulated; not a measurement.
{"series": "The ions of Ge(NiPr2)X3, in the gas", "what_changes": "the ligand X", "about": "These values are gathered from the members' own records, and the series may have further members that aren't given here. A pair of members is compared in the methods that have both. The methods disagree on it if two put it in opposite orders, each by more than any stated margin, and it's otherwise too close to tell if one is within that margin. Signs are counted likewise. A percentage is null where the mean size is within the margin. Agreement between methods doesn't show that they're right.", "quantities": [{"quantity": "the vertical ionisation energy, in eV", "methods_and_checks": ["Single points in PySCF, in a triple-zeta basis with diffuse functions (quadruple zeta for CCSD(T)), on ωB97X-D3(BJ) structures, with a shared spin–orbit shift and, unless the value is vertical, zero-point energy. A member may never have been made. The check that follows covers only the members that are marked as within it. On 58 measured vertical ionisation energies of main-group molecules (all closed-shell, and mostly halides, hydrides and organics), ωB97M-V is off by a mean of 0.14 eV (1.3%), which passes the limit of 3% that was set beforehand, as do its trends."], "members": [{"member": "GeH3(NiPr2) (X = H)", "ωB97M-V": 7.77, "PBE0-D3(BJ)": 7.57, "r²SCAN-D4": 7.48, "B2GP-PLYP-D3(BJ)": 7.74}, {"member": "GeMe3(NiPr2) (X = Me)", "ωB97M-V": 7.38, "PBE0-D3(BJ)": 7.15, "r²SCAN-D4": 7.04, "B2GP-PLYP-D3(BJ)": 7.34}, {"member": "GeCl3(NiPr2) (X = Cl)", "ωB97M-V": 8.63, "PBE0-D3(BJ)": 8.43, "r²SCAN-D4": 8.31, "B2GP-PLYP-D3(BJ)": 8.61}], "agreement": {"margin": 0.05, "all methods": {"on_each_member's_sign": {"agree": 3, "disagree": 0}, "on_each_pair's_order": {"agree": 3, "disagree": 0}}, "PBE0-D3(BJ) against ωB97M-V": {"on_each_member's_sign": {"agree": 3, "disagree": 0}, "on_each_pair's_order": {"agree": 3, "disagree": 0}, "mean_difference": -0.21, "mean_absolute_difference_as_percent_of_the_mean_size": 2.6, "mean_absolute_difference_in_changes_between_members_as_percent_of_their_mean_size": 2.4}, "r²SCAN-D4 against ωB97M-V": {"on_each_member's_sign": {"agree": 3, "disagree": 0}, "on_each_pair's_order": {"agree": 3, "disagree": 0}, "mean_difference": -0.317, "mean_absolute_difference_as_percent_of_the_mean_size": 4.0, "mean_absolute_difference_in_changes_between_members_as_percent_of_their_mean_size": 4.0}, "B2GP-PLYP-D3(BJ) against ωB97M-V": {"on_each_member's_sign": {"agree": 3, "disagree": 0}, "on_each_pair's_order": {"agree": 3, "disagree": 0}, "mean_difference": -0.03, "mean_absolute_difference_as_percent_of_the_mean_size": 0.4, "mean_absolute_difference_in_changes_between_members_as_percent_of_their_mean_size": 1.6}}}, {"quantity": "the adiabatic ionisation energy, in eV", "methods_and_checks": ["Single points in PySCF, in a triple-zeta basis with diffuse functions (quadruple zeta for CCSD(T)), on ωB97X-D3(BJ) structures, with a shared spin–orbit shift and, unless the value is vertical, zero-point energy. A member may never have been made. Each ion has the lowest form that any start reached. Other isomers weren't searched for, and may lie lower. The check that follows covers only the members that are marked as within it. On 34 measured adiabatic ionisation energies of main-group molecules (mostly small hydrides, halides and alkyls, and none of Ga, In, Sn or Zn), ωB97M-V is off by a mean of 0.16 eV (1.6%), which passes the limit of 3% that was set beforehand, as do its trends."], "members": [{"member": "GeH3(NiPr2) (X = H)", "ωB97M-V": 7.34, "PBE0-D3(BJ)": 7.17, "r²SCAN-D4": 7.09, "B2GP-PLYP-D3(BJ)": 7.31}, {"member": "GeMe3(NiPr2) (X = Me)", "ωB97M-V": 6.96, "PBE0-D3(BJ)": 6.76, "r²SCAN-D4": 6.67, "B2GP-PLYP-D3(BJ)": 6.92}, {"member": "GeCl3(NiPr2) (X = Cl)", "note": "In ωB97M-V the form found of GeCl3(NiPr2)⁺ lies 0.48 eV above GeCl3 and NiPr2⁺ (rearranged), so it's at best metastable, and a loose complex of those would be lower.", "ωB97M-V": 8.11, "PBE0-D3(BJ)": 7.93, "r²SCAN-D4": 7.82, "B2GP-PLYP-D3(BJ)": 8.09}], "agreement": {"margin": 0.05, "all methods": {"on_each_member's_sign": {"agree": 3, "disagree": 0}, "on_each_pair's_order": {"agree": 3, "disagree": 0}}, "PBE0-D3(BJ) against ωB97M-V": {"on_each_member's_sign": {"agree": 3, "disagree": 0}, "on_each_pair's_order": {"agree": 3, "disagree": 0}, "mean_difference": -0.183, "mean_absolute_difference_as_percent_of_the_mean_size": 2.5, "mean_absolute_difference_in_changes_between_members_as_percent_of_their_mean_size": 2.6}, "r²SCAN-D4 against ωB97M-V": {"on_each_member's_sign": {"agree": 3, "disagree": 0}, "on_each_pair's_order": {"agree": 3, "disagree": 0}, "mean_difference": -0.277, "mean_absolute_difference_as_percent_of_the_mean_size": 3.7, "mean_absolute_difference_in_changes_between_members_as_percent_of_their_mean_size": 3.5}, "B2GP-PLYP-D3(BJ) against ωB97M-V": {"on_each_member's_sign": {"agree": 3, "disagree": 0}, "on_each_pair's_order": {"agree": 3, "disagree": 0}, "mean_difference": -0.03, "mean_absolute_difference_as_percent_of_the_mean_size": 0.4, "mean_absolute_difference_in_changes_between_members_as_percent_of_their_mean_size": 1.7}}}, {"quantity": "the peak of the total cross section for ionisation by electrons, in Å²", "methods_and_checks": ["The binary-encounter-Bethe (BEB) model, on PySCF's Hartree–Fock orbitals with its threshold moved to DFT's ionisation energy, or on G₀W₀'s levels from ωB97X-D3(BJ). Both have core potentials beyond Ne. On 13 measured peak cross sections of main-group molecules (etchants, CO2 and halides of Si, Ga, Ge and Sn), BEB on Hartree–Fock's levels is off by a mean of 1.54 Å² (20.6%), and it misses the limits that were set beforehand (20% in values, 50% in their differences, and 85% of those with the right sign). On those 13, BEB on G₀W₀'s levels is off by 22.7%, and misses the limits too. On 7 more (alcohols, oxides of nitrogen and C2H2), which are too few to judge, the two are off by 12.5% and 20.6%, or 16.1% and 19.5% with a rough value for SiMe4."], "members": [{"member": "GeH3(NiPr2) (X = H)", "BEB on Hartree–Fock's levels": 22.4, "BEB on G₀W₀'s levels": 24.9}, {"member": "GeMe3(NiPr2) (X = Me)", "BEB on Hartree–Fock's levels": 30.3, "BEB on G₀W₀'s levels": 34.0}, {"member": "GeCl3(NiPr2) (X = Cl)", "BEB on Hartree–Fock's levels": 28.8, "BEB on G₀W₀'s levels": 32.6}], "agreement": {"BEB on G₀W₀'s levels against BEB on Hartree–Fock's levels": {"on_each_member's_sign": {"agree": 3, "disagree": 0}, "on_each_pair's_order": {"agree": 3, "disagree": 0}, "mean_difference": 3.33, "mean_absolute_difference_as_percent_of_the_mean_size": 12.3, "mean_absolute_difference_in_changes_between_members_as_percent_of_their_mean_size": 16.5}}}, {"quantity": "the mean static electronic polarisability, in Å³", "methods_and_checks": ["ωB97M-V without its VV10 term, in PySCF, with all electrons in x2c-TZVPPall and diffuse functions. The polarisability is the electronic part alone, from the dipole in small static fields. The check that follows covers only the members that are marked as within it. On 16 measured polarisabilities (of hydrides, halides, three metallocenes and OsO4), ωB97M-V is off by a mean of 0.31 Å³ (3.6%), which passes the limit of 6% that was set beforehand, as do its trends."], "members": [{"member": "GeH3(NiPr2) (X = H)", "ωB97M-V": 17.0}, {"member": "GeMe3(NiPr2) (X = Me)", "ωB97M-V": 22.3}, {"member": "GeCl3(NiPr2) (X = Cl)", "ωB97M-V": 22.4}]}]}